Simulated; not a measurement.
{"formula": "CaCuGe2", "space_group": "Cmcm", "property": "optical response and colour of a metal", "method": {"name": "r²SCAN", "program": "dft", "known_error": "In our tests on 21 metals, its reflectance near 633 nm missed the measured one by 4 percentage points in the median, but by 19 to 28 in copper, TiN and AuAl₂, and in an earlier test by 38 in VN."}, "notes": ["The spectrum is that of independent particles, without local fields or spin–orbit coupling. The free electrons' damping isn't calculated, but taken as 0.1 eV. The transitions between bands are smeared by 0.1 eV, and their lifetimes, which would smooth peaks and dips, are left out.", "A reflectance is a flat surface's at normal incidence, and the colour is that of its mirror reflection in daylight. They and ε are means over polarisations. The film is free-standing and has that mean ε, and the sunlight is AM1.5G. The sphere is far smaller than the wavelength, and a value for a range is a mean over photon energy. The dip is the lowest clear local minimum from 390 to 750 nm, and its place is only rough.", "r²SCAN puts the filled d bands of Cu too high, so any transitions from them begin too low, in a true metal by some tenths of an eV.", "The lowest plasmon is taken as the first energy at which ε₁ rises through zero with an ε₂ under 2, or under 5 if that zero is sharp. The strongest peak of energy loss can lie far higher. Over 8 eV ε₁ often grazes zero, so the plasmon can be many eV wide, and another zero could have counted. Its energy hasn't been tested against measurement."], "structure": {"cell": {"a": 4.239, "b": 17.847, "c": 4.03}, "sites": [["Ca", "4c", 0, 0.106, 0.25], ["Cu", "4c", 0, 0.328, 0.25], ["Ge", "4c", 0, 0.4603, 0.25], ["Ge", "4c", 0, 0.7514, 0.25]], "relaxed_in": "r²SCAN", "starting_structure": "a calculated one from the Alexandria database"}, "values": {"unscreened_plasma_energy_of_free_electrons_eV": 4.98, "least_unscreened_plasma_energy_over_polarisations_eV": 1.96, "polarisation_of_plasmon_and_onset": "along a", "lowest_plasmon_eV": 14.9, "interband_onset_eV": null, "reflectance_percent": {"450 nm": 46, "550 nm": 44, "633 nm": 50, "650 nm": 52}, "permittivity_at_633_nm": {"ε1": 1.6, "ε2": 11}, "dip_in_reflectance": {"wavelength_nm": 560, "reflectance_percent": 43}, "interband_ε2": {"0.5 eV": 30, "0.75 eV": 24, "1 eV": 18, "1.25 eV": 17, "1.5 eV": 15, "2 eV": 11, "3 eV": 14, "5 eV": 7.9}, "colour_CIELAB": {"L*": 73, "a*": 4, "b*": -1, "C*": 4}, "sunlight_absorbed_by_an_opaque_piece_percent": 43, "daylight_through_a_10_nm_film_percent": 35, "width_of_hyperbolic_range_eV": 0.0, "absorption_of_a_small_sphere_in_water_um2_per_um3": {"400 to 700 nm": 18, "700 to 1350 nm": 6.5}, "mean_interband_ε2_from_800_to_2500_nm": 20}, "ground_state": {"method": "r²SCAN", "program": "dft", "energy_above_hull_meV_per_atom": 21, "magnetic_order": "none"}, "notes_on_the_results": {"notes": ["The free electrons' plasma energy is 4.98 eV (6.0 along a, 2.0 along b and 5.9 along c). The plasmon is given for light polarised along a, where the crystal conducts best. That polarisation's ε₁ first rises through zero at 3.12 eV, but with an ε₂ of 7.0 that is too damped to count as a plasmon. The lowest zero that is sharp, or has little loss, is the plasmon at 14.90 eV.", "Up to 8 eV, the mean ε₂ of the transitions between bands has a local peak of 14 at 2.8 eV. For light polarised along a, the ε₂ of the transitions between bands is already over 1 at 0.3 eV, the lowest energy that is looked at, so no onset is given. A clear window, in which it stays under 1 just above the plasmon, is looked for only where the plasmon lies under 5 eV.", "At 633 nm, by axis, ε is −5.0 + 6.7i along a, 11 + 15i along b and −1.5 + 13i along c. Depending on the polarisation, it reflects 57% along a, 43% along b and 49% along c, a contrast of 13 points by the unrounded values.", "The absorption of a small sphere of it in water has no strong, clear peak between 0.5 and 5 eV, but rises to 68 μm² per μm³ by 5 eV. The sphere's plasmon needs ε₁ near −3.5 and a small ε₂.", "From 1.11 eV to 3.11 eV, ε₁ is negative for one polarisation and positive for another, and that is the widest of several such stretches. But to count as hyperbolic it has to be larger in size than ε₂ in both, and no such range is 0.05 eV wide. Within that stretch it comes nearest at 1.76 eV, where ε is −10 + 8.1i along a, 11 + 12i along b and −3.8 + 14i along c."]}, "run_times": {"this_property": ["r²SCAN single point with independent-particle optics (8 atoms, 432 k-points, 55 empty bands): 22 min on 4 vCPUs (AMD EPYC)."]}}